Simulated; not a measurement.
{"formula": "Pt3ZnAl2", "space_group": "P4/mmm", "property": "orbital make-up of the electronic states", "method": {"name": "r²SCAN, with Löwdin's projections of the states", "program": "our DFT code", "known_error": "In our tests on 61 crystals, our DFT code and VASP agreed within 0.05 eV on a centre and 1 point on a share nine times in ten, but another choice of orbitals often changes a share by 10 to 60% of itself, and typically moves a centre by 0.1 eV, or by 0.3 for an early metal's d and 0.7 for a metal's p."}, "notes": ["Our DFT code projects the states on free atoms' orbitals, made orthogonal by Löwdin's method, and our own script averages over energy, so counts and shares are approximate.", "A shell's centre is the mean energy of the middle 80% of its filled states, over all its element's atoms, and its marks are the means around their 10% and 90% points. Its count includes its share of the bonds, so a formally empty shell has one too.", "In our tests against measurement (in arXiv:1505.05245 and arXiv:2007.11150), r²SCAN put the d states of Zn and Cd 1.6 to 3.2 eV too high.", "Energies are from the Fermi level, and states are counted down to −12 eV, or −17 for Zn 3d and Al 3p. A shell may have gaps between its marks, so its centre is a mean and needn't be a level. Weight in a distant band can pull a mark far out, and the centre too.", "Densities of states are of both spins, and are converged to about 5%, except beside narrow peaks and in dips. Those at the Fermi level are averaged over about 0.1 eV, so beside a steep edge they take in its tail.", "The rest of the states lies in shells that aren't named, such as most elements' outer s, or in no orbital, as between the atoms. Most metals' empty p shells aren't projected on, so their neighbours' counts and shares take in part of that weight.", "These states are calculated without spin–orbit coupling, which would split Pt 5d."], "values": {"filled_shells": {"Pt 5d": {"electrons_per_atom": 9.1, "centre_eV": -4.44, "lower_mark_eV": -6.9, "upper_mark_eV": -2.5}, "Zn 3d": {"electrons_per_atom": 10.0, "centre_eV": -7.87, "lower_mark_eV": -8.3, "upper_mark_eV": -6.9}, "Al 3p": {"electrons_per_atom": 2.3, "centre_eV": -5.45, "lower_mark_eV": -9.4, "upper_mark_eV": -1.2}}, "states_at_the_fermi_level_per_eV_per_atom": 0.36, "mean_states_per_eV_per_atom_in_ranges_from_the_fermi_level": {"−1.5 to 0 eV": 0.22, "−0.3 to 0 eV": 0.28, "0 to 0.3 eV": 0.35, "0 to 1.5 eV": 0.31}, "shares_at_the_fermi_level_percent": {"Pt 5d": 51, "Al 3p": 28, "the rest": 21}, "states_at_the_fermi_level_per_eV_per_atom_of_its_element": {"Pt 5d": 0.36, "Zn 3d": 0.006, "Al 3p": 0.3}}, "structure": {"cell": {"a": 2.852, "c": 10.553}, "sites": [["Pt", "1a", 0, 0, 0], ["Pt", "2g", 0, 0, 0.3249], ["Zn", "1d", 0.5, 0.5, 0.5], ["Al", "2h", 0.5, 0.5, 0.1677]], "relaxed_in": "r²SCAN", "starting_structure": "a calculated one from the Alexandria database"}, "ground_state": {"method": "r²SCAN", "program": "our DFT code", "energy_above_hull_meV_per_atom": 61, "magnetic_order": "none"}, "notes_on_the_results": {"notes": ["Within 1.5 eV of the Fermi level the density of states, per eV and atom and averaged over about 0.1 eV, is highest (0.45) at +0.35 eV. It stays above half of that from −0.28 to +1.38 eV. Within 1.5 eV of the Fermi level it is lowest (0.20) at −0.70 eV."]}, "run_times": {"this_property": ["Our DFT code, r²SCAN single point with density of states (6 atoms, 576 k-points, 3,703-point k-mesh for the density of states): 29 s on 4 vCPUs (AMD EPYC)."]}}